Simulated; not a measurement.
{"film": "amorphous In–Ga–Zn oxide (In:Ga:Zn = 4:2:3)", "defect": "one added H", "method": "Plane-wave PAW DFT in VASP 6.6.1, with the potentials In_d, Ga_d_GW, Zn, O and H, at 450 eV, in a periodic amorphous cell of about 72 metal atoms, made self-consistent at the one k-point (¼, ¼, ¼). Each run begins with a rough one in PBEsol, which in a charged cell gives a BRMIX warning, as it starts from neutral atoms. Every run is a single point at a structure that r²SCAN relaxed in our DFT code, in a cell that a learned potential had quenched. A defect's structure is a minimum from a search about one site. It needn't be the lowest there, nor its charge the stable one. The cell has one defect for about 100 O, and a uniform background cancels any charge. Its O are matched to the perfect film's by the least movement, which also names any vacant site, and a distance from the defect is from the nearest of that site and its H. r²SCAN and LAK are meta-GGAs, and HSE06 is a screened hybrid. A shift is a core electron's binding energy, as XPS sees it, less its element's mean in the perfect cell. An initial-state shift has no hole, and is that of the depth of r²SCAN's 1s level, for the metals too. A shift with the hole comes from the cost in total energy of taking an electron from one atom's O 1s, In 3d, Ga 2p or Zn 2p shell and out of the cell, while the valence electrons relax, without spin, and the atoms and the other core electrons are held. That cost less the 1s level's depth is set against its mean over eight O, or two atoms of that metal, drawn at random from the perfect cell, and the difference is added to the initial-state shift. A defect's cell is aligned with the perfect one on the levels of the half of the atoms that lie furthest from the defect. The atoms described are any hydroxyl's O, the nearest metal to any H on metal and, where electrons are trapped, the nearby metal or pair of metals whose spheres gain most s electrons in r²SCAN. Beside an H, those must also match the metals that hold the electrons in our DFT code. If that leaves no O or no metal, the most changed one is added, which is that within 4 Å whose 1s level the defect moves most, up or down. In, Ga and Zn count as bonded to O within 2.65, 2.35 and 2.5 Å, and to H within 2.45, 2.2 and 2.25, and H to O within 1.3.", "film's_making": "The film is modelled by 6 cubic, periodic and stoichiometric cells of 168 atoms, with no surface and no hydrogen of their own. A learned potential cooled each from a melt, at 10 K/ps from 1,900 to 700 K, at no pressure. 2 more of this film's cells were dropped for beginning to crystallise. r²SCAN relaxed the cells to zero pressure, though a cube keeps a shear stress of about 1 GPa, and aged them: it put a vacancy (neutral, and +2) or a proton at each O, or a hydride beside each metal atom, relaxed, undid that and relaxed again, and kept any form that was over 0.04 eV lower with no O–O or metal–metal bond. A wider search can still find lower ones. A sputtered or ALD film isn't made so, and its structure may differ.", "known_errors": "An initial-state shift can have the wrong sign beside a defect: in our first 450 or so defects, r²SCAN's hole added 0.4 to 1.0 eV at a hydroxyl, and took 0.3 to 1.0 eV from a metal with trapped electrons, 0.2 ± 0.1 from a hydride's metal and 0.1 ± 0.2 from an O beside a vacancy. Beside a charged defect that was alone, with no free carriers, the shifts would be roughly 0.2 eV higher for each positive charge and lower for each negative one, which can be 100% of them, and that isn't added. The few drawn atoms leave the zero of the shifts with a hole unsure by about 0.04 eV, or 8% of a shift of 0.5 eV. In five defects' cells, a cutoff of 600 eV or four k-points moved r²SCAN's shifts by at most 0.01 eV, or 2% of their mean size. Between gases, such shifts were within about 5% of those of PySCF with all electrons, though each metal had only two or three gases. No larger cell was tried, and no second code has repeated a film.", "lab_check": "Against hydroxyls' measured O 1s shifts in eight crystalline hydroxides and oxyhydroxides, r²SCAN's were 14% (0.16 eV) off on average, mostly too small, which passes our bar of 25%. LAK's and HSE06's were 12% off. In amorphous InGaZnO₄, ZnGa₂O₄ and ZnAl₂O₄, seven separations of O 1s from a metal's line, less the same in that metal's own oxide, were 92% (0.23 eV) off in r²SCAN, which misses that bar, though the sources themselves scatter by 0.1 to 0.3 eV. The shifts of metal–metal bonds in GaSe and InSe had the right sign and were 33% too small, but are too few for a test. No shift at a vacancy or a hydride was checked.", "series": "XPS shifts: added H atoms in amorphous In–Ga–Zn oxide (In:Ga:Zn = 4:2:3)", "cell": {"name": "cell 4, site 166", "atoms_with_no_defect": "In32 Ga16 Zn24 O96", "side_Å": 12.96, "film's_density_g/cm³": 6.04}, "charge": "+1", "hydrogen_is": "a hydroxyl", "atoms_within_4_Å_of_the_defect_or_described_below,_by_their_numbers_in_this_cell,_xyz_in_Å": "H 168: 0.00 0.00 0.00; O 74: -0.68 0.29 0.63; O 99: 2.29 -0.26 -0.57; Zn 56: 1.99 1.52 0.22; Zn 62: -0.22 1.14 2.40; Zn 55: -1.78 -1.40 1.66; In 26: -2.44 1.54 0.17; O 87: 0.89 2.82 -0.59; O 123: -0.03 -1.85 2.57; O 154: -0.51 -0.73 -3.15; O 160: 1.44 2.07 2.22; O 166: -3.24 -0.55 0.69; Ga 36: 3.27 -1.35 0.55; O 90: -2.10 1.82 2.30; Zn 58: 2.67 -0.53 -2.46; O 126: -3.16 1.34 -1.87; O 120: 1.76 -2.76 -2.14; Ga 37: 0.15 -2.46 -3.10", "atoms": [{"line": "O 1s of atom 74", "is": "a hydroxyl's O", "neighbours_(and_how_many_O_each_metal_has)": "Zn at 2.02 Å (4 O), In at 2.21 Å (6 O), Zn at 2.26 Å (5 O); H at 0.970 Å", "from_the_defect_Å": 0.97, "in_the_perfect_film": "Zn at 1.98 Å (4 O), Zn at 2.00 Å (4 O), In at 2.13 Å (6 O), Zn at 2.16 Å (5 O)", "moved_from_there_Å": 0.16, "initial-state_shift_in_r²SCAN_eV": 0.91, "of_which_the_change_from_the_perfect_film_eV": 1.19, "shift_with_the_hole_eV": {"r²SCAN": 1.58, "LAK": 1.69, "HSE06": 1.61}}, {"line": "Zn 2p of atom 62", "is": "the most changed metal within 4 Å", "neighbours": "O at 1.91, 1.96, 1.99 and 2.02 Å; nearest metal Zn at 3.07 Å", "from_the_defect_Å": 2.67, "in_the_perfect_film": "O at 1.92, 1.96, 1.98 and 1.99 Å; nearest metal Zn at 2.81 Å", "moved_from_there_Å": 0.17, "initial-state_shift_in_r²SCAN_eV": 0.35, "of_which_the_change_from_the_perfect_film_eV": 0.33, "shift_with_the_hole_eV": {"r²SCAN": 0.41, "LAK": 0.41, "HSE06": 0.43}}], "other_atoms_within_4_Å": {"columns": "the atom (and its neighbours), its distance from the defect in Å, its initial-state shift in r²SCAN, and the change in that from the perfect film, in eV", "rows": ["O 99 (GaZn2) 2.37 0.11 0.24", "Zn 56 (4 O) 2.51 0.02 0.15", "Zn 55 (5 O) 2.81 -0.15 0.09", "In 26 (6 O) 2.89 0.58 0.21", "O 87 (In2Zn) 3.01 -0.82 0.13", "O 123 (InGaZn) 3.17 0.02 0.06", "O 154 (InGa2) 3.27 0.37 0.01", "O 160 (In2Zn2) 3.36 0.44 0.38", "O 166 (In2GaZn) 3.36 0.06 0.07", "Ga 36 (4 O) 3.58 0.07 0.13", "O 90 (In2Zn2) 3.61 0.38 0.27", "Zn 58 (5 O, was 4 O) 3.67 -0.08 0.03", "O 126 (In4) 3.91 0.41 0.06", "O 120 (InGa2Zn, was InGa2) 3.91 0.19 0.01", "Ga 37 (4 O) 3.96 0.26 -0.04"]}, "initial-state_shifts_in_r²SCAN_of_the_cell's_95_O_other_than_a_hydroxyl's": {"mean_change_from_the_perfect_film_of_the_9_within_4_Å_eV": 0.14, "greatest_eV": {"here": 0.89, "at_the_same_sites_in_the_perfect_film": 0.89}, "number_over_+0.8_eV": {"here": 2, "at_the_same_sites_in_the_perfect_film": 2}}, "rough_addition_to_the_shifts_beside_the_defect_if_it_were_alone,_with_no_background_or_free_carriers,_as_a_point_charge_in_the_film's_calculated_static_permittivity_eV": 0.2, "mean_seconds_for_one_hole_on_16_vCPUs,_with_the_last_two_starting_from_r²SCAN's_orbitals": {"the start in PBEsol": 306, "r²SCAN": 412, "LAK": 553, "HSE06": 3079}, "run_times": ["r²SCAN ground state, with core levels and field gradients, in VASP, 2 runs (168 to 169 atoms): 431 to 582 s each on 16 vCPUs (AMD EPYC, Intel Xeon).", "single points with a core hole in r²SCAN, then LAK, then HSE06, in VASP, 2 runs (169 atoms): 3,725 to 4,980 s each on 16 vCPUs (AMD EPYC, Intel Xeon).", "LAK ground state, with core levels and field gradients, in VASP (169 atoms): 653 s on 16 vCPUs (AMD EPYC).", "HSE06 ground state, with core levels and field gradients, in VASP (169 atoms): 3,182 s on 16 vCPUs (Intel Xeon)."]}